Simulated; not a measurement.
{"formula": "AgCuHgGeTe4", "space_group": "I-4", "property": "a calculation that gave no result", "of": {"calculation": "the Boltzmann equation for a metal", "settings": {"spin-orbit": false, "functional": "r2SCAN"}}, "method": {"name": "An attempt at harmonic phonons and their coupling to the electrons by linear response in r²SCAN, without spin–orbit coupling, and then at the Boltzmann equation", "program": "dft"}, "notes": ["The remaining notes are on the crystal's structure and ground state.", "r²SCAN+rVV10 puts Cu's and Ag's filled d levels too high, so such a compound's gap is typically 0.6 to 1.1 eV too narrow, and can close."], "structure": {"cell": {"a": 6.292, "c": 12.058}, "sites": [["Ag", "2a", 0, 0, 0], ["Cu", "2b", 0, 0, 0.5], ["Hg", "2c", 0, 0.5, 0.25], ["Ge", "2d", 0, 0.5, 0.75], ["Te", "8g", 0.2211, 0.2521, 0.6177]], "relaxed_in": "r²SCAN+rVV10", "starting_structure": "a calculated one from the Open Quantum Materials Database"}, "ground_state": {"method": "r²SCAN+rVV10", "program": "dft", "energy_above_hull_meV_per_atom": 8, "magnetic_order": "none"}, "notes_on_the_results": {"notes": ["It was stopped before it finished."]}, "run_times": {"this_calculation": ["r²SCAN single point, 2 runs (8 atoms): 8 s (36 k-points) and 40 s (432 k-points) on 4 vCPUs (AMD EPYC).", "r²SCAN relaxation (8 atoms, 147 k-points, 5 steps): 12 s on 16 vCPUs (AMD EPYC).", "r²SCAN DFPT electron–phonon coupling with its ground state, Boltzmann resistivity and Eliashberg equations, stopped early after an imaginary phonon (8 atoms, 243 k-points, 9-point q-mesh): 2.1 h on 60 vCPUs (Intel Xeon).", "Together these used 127 vCPU-hours."]}}